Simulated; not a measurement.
{"material": "CuZn on 4H-SiC(0001)", "family": "contacts to silicon carbide", "design": {"semiconductor": "4H-SiC", "face": "(0001)", "contact": "CuZn"}, "name": "CuZn on 4H-SiC(0001)", "semiconductor": "4H-SiC", "semiconductor_face": "(0001)", "contact": "CuZn", "contact_structure": "relaxed from COD 9008814", "contact_space_group": "Pm-3m", "spin": "none, so any magnetic order is left out", "terminating_element": null, "segregated_element": null, "method": "Periodic cells of alternating semiconductor and contact, each with two interfaces and its own orientation of the contact, which takes the strain. The learned potential PET-MAD chose each cell's endings and arrangement. Our DFT code then relaxed all but the semiconductor's middle in r²SCAN (PAW, 480 eV). A barrier joins r²SCAN's Fermi level to the bulk's HSE06 band edges through the electrostatic potential in that middle, with spin–orbit coupling in the valence edge. It is the named face's, and the interface energy is the mean of that face's and the opposite one's. The interface energy is against the bulk semiconductor and the strained contact, whose strain energy is the learned potential's, at the chemical potentials given, which are in the middle of any range that is left free, and against the pure element for any added atoms. That with no reservoir has each cell at the potentials that favour it least, of those that the two crystals allow. A relaxation has settled once its forces are under 0.12 eV/Å and the next step promises under 0.03 eV, or once they are under 0.35 eV/Å and two steps have gained under 0.03 eV.", "check_against_measurements": {"summary": "This method failed its comparison with measurements on such contacts. Against 8 published barriers of cleanly laid or reacted contacts on bare 6H-SiC, it was 0.39 eV off (root mean square), and 0.18 eV too high on average. Seven more, on oxygen-covered 3C-SiC, were 0.71 eV too low. Over all 15, the difference between two contacts was 0.51 eV off, which is worse than the 0.41 eV of predicting none, and had the right sign in only 12 of 23 pairs that differ by 0.2 eV or more. Most compounds, and interface energies, are unchecked. The calculated gaps are 0.11 to 0.14 eV under the measured ones in Hara's thesis (Kyoto University). So these values are this method's, and aren't known to be a real contact's.", "properties": {}}, "notes": ["with one cell, the barrier is that of the arrangement found, and another search could give a different one", "on this polar face the barrier is rough, as the potential's slope in the semiconductor's middle is followed in a straight line to the face", "every interface is clean and at 0 K; the search lets the outer 3 to 4 Å of each crystal mix, which for a reactive metal can take up most or all of the contact, as that may be only 11 Å thick", "the search is short and can miss the lowest arrangement, and the barriers have no image lowering or band bending", "the k-mesh is shifted to leave out the zone's centre, so states at a band's very edge aren't sampled; a negative barrier means that the Fermi level lies in the band, and its size is rough", "VASP supplied the band edges' small steps from the k-mesh to the true extrema, and the spin–orbit shift", "the search could add or remove outer atoms, so the element that meets the contact needn't be the one that usually ends this face"], "electron_barrier_eV": 1.6, "hole_barrier_eV": 1.53, "hse06_band_gap_eV": 3.14, "interface_energy_J_per_m2": 2.34, "interface_energy_with_no_reservoir_J_per_m2": 2.42, "values_are": "means over the cells", "cells_without_a_result": 0, "barrier_standard_error_eV": 0.27, "barrier_standard_error_is": "from the 0.27 eV by which such a contact's cells usually scatter", "chemical_potentials_against_the_elements_eV": {"Si": -0.36, "C": -0.36, "Cu": -0.11, "Zn": -0.11}, "cells": [{"contact_face": "(111)", "contact_strains_percent": [-1.5, -1.5], "area_angstrom2": 57.4, "formula": "C63Cu26Si63Zn31", "electron_barrier_eV": 1.6, "hole_barrier_eV": 1.53, "interface_energy_J_per_m2": 2.34, "rough_electron_barrier_at_the_opposite_face_eV": 2.77, "k_mesh": [4, 4, 1], "largest_force_eV_per_angstrom": 0.114, "relaxation_settled": true, "thickest_mixed_layer_angstrom": 0.0, "contact_atoms": 57, "contact_atoms_over_3.6_angstrom_from_the_semiconductors": 41, "structure_from_the_learned_potential": {"lattice_angstrom": [[-1.538, 7.991, 0.0], [-6.152, -5.327, 0.0], [0.422, -0.702, 36.009]], "species": ["Cu", "Cu", "Cu", "Cu", "Zn", "Zn", "Zn", "Zn", "Cu", "Cu", "Zn", "Zn", "Zn", "Cu", "C", "C", "C", "C", "C", "C", "C", "Si", "Si", "Si", "Si", "Si", "Si", "Si", "C", "C", "C", "C", "C", "C", "C", "Si", "Si", "Si", "Si", "Si", "Si", "Si", "C", "C", "C", "C", "C", "C", "C", "Si", "Si", "Si", "Si", "Si", "Si", "Si", "C", "C", "C", "C", "C", "C", "C", "Si", "Si", "Si", "Si", "Si", "Si", "Si", "C", "C", "C", "C", "C", "C", "C", "Si", "Si", "Si", "Si", "Si", "Si", "Si", "C", "C", "C", "C", "C", "C", "C", "Si", "Si", "Si", "Si", "Si", "Si", "Si", "C", "C", "C", "C", "C", "C", "C", "Si", "Si", "Si", "Si", "Si", "Si", "Si", "C", "C", "C", "C", "C", "C", "C", "Si", "Si", "Si", "Si", "Si", "Si", "Si", "C", "C", "C", "C", "C", "C", "C", "Si", "Si", "Si", "Si", "Si", "Si", "Si", "Zn", "Zn", "Zn", "Zn", "Cu", "Cu", "Cu", "Zn", "Zn", "Zn", "Zn", "Cu", "Cu", "Cu", "Cu", "Zn", "Zn", "Zn", "Zn", "Cu", "Cu", "Cu", "Cu", "Zn", "Zn", "Zn", "Zn", "Cu", "Cu", "Cu", "Cu", "Zn", "Zn", "Zn", "Zn", "Cu", "Cu", "Cu", "Cu", "Zn", "Zn", "Zn", "Zn"], "cartesian_positions_angstrom": [[-1.981, 7.073, -14.465], [-4.867, 4.825, -14.262], [-4.34, 0.55, -14.411], [-1.023, 3.698, -14.243], [-5.792, -3.746, -13.799], [-3.357, 2.876, -13.762], [-2.647, -0.837, -13.221], [-6.214, 0.035, -12.519], [-2.86, 5.154, -12.521], [-5.262, 2.946, -12.348], [-4.331, -2.528, -12.211], [-1.41, 2.754, -12.174], [-1.732, 7.65, -12.212], [-3.82, 0.914, -12.013], [-3.063, 5.321, -10.454], [-4.626, 2.636, -10.424], [-6.153, -0.002, -10.417], [-3.09, 0.015, -10.362], [-4.61, -2.656, -10.297], [-1.525, 2.656, -10.267], [-0.004, -0.004, -10.305], [-4.587, 4.43, -9.832], [-1.54, 4.456, -9.808], [-1.56, -0.905, -9.823], [-4.623, -0.877, -9.788], [-6.153, 1.76, -9.792], [-3.072, 1.784, -9.766], [-6.14, -3.559, -9.755], [-4.602, 4.429, -7.892], [-1.537, 4.451, -7.876], [-1.552, -0.896, -7.886], [-6.148, 1.768, -7.872], [-4.623, -0.884, -7.864], [-3.084, 1.776, -7.856], [-6.145, -3.558, -7.849], [-1.539, 0.879, -7.255], [-3.081, -1.785, -7.265], [-1.544, 6.22, -7.259], [-6.14, 3.546, -7.257], [-3.071, 3.556, -7.256], [-6.157, -1.775, -7.251], [-4.617, 0.884, -7.242], [-1.54, 0.885, -5.346], [-3.073, 3.553, -5.347], [-6.153, -1.775, -5.344], [-1.54, 6.218, -5.347], [-3.077, -1.78, -5.351], [-4.614, 0.887, -5.337], [-6.146, 3.55, -5.348], [-6.15, -3.554, -4.736], [-1.538, 4.442, -4.733], [-4.613, -0.891, -4.732], [-6.152, 1.776, -4.732], [-1.541, -0.89, -4.734], [-3.075, 1.777, -4.733], [-4.612, 4.438, -4.733], [-6.152, -3.552, -2.836], [-1.538, 4.44, -2.836], [-4.614, -0.888, -2.836], [-6.152, 1.776, -2.836], [-1.538, -0.888, -2.836], [-3.076, 1.776, -2.836], [-4.614, 4.44, -2.836], [-4.614, -2.664, -2.205], [-6.152, 0.0, -2.205], [-3.076, 0.0, -2.205], [-4.614, 2.664, -2.205], [0.0, 0.0, -2.205], [-1.538, 2.664, -2.205], [-3.076, 5.327, -2.205], [-4.614, -2.664, -0.312], [-6.152, 0.0, -0.312], [-3.076, 0.0, -0.312], [-4.614, 2.664, -0.312], [0.0, 0.0, -0.312], [-1.538, 2.664, -0.312], [-3.076, 5.327, -0.312], [-6.152, -3.552, 0.312], [-1.538, 4.44, 0.312], [-4.614, -0.888, 0.312], [-6.152, 1.776, 0.312], [-1.538, -0.888, 0.312], [-3.076, 1.776, 0.312], [-4.614, 4.44, 0.312], [-6.152, -3.552, 2.199], [-1.538, 4.44, 2.199], [-4.614, -0.888, 2.199], [-6.152, 1.776, 2.199], [-1.538, -0.888, 2.199], [-3.076, 1.776, 2.199], [-4.614, 4.44, 2.199], [-1.538, 0.888, 2.83], [-3.076, 3.552, 2.83], [-6.152, -1.776, 2.83], [-1.538, 6.215, 2.83], [-3.076, -1.776, 2.83], [-4.614, 0.888, 2.83], [-6.152, 3.552, 2.83], [-1.539, 0.889, 4.727], [-3.074, 3.55, 4.727], [-6.151, -1.776, 4.727], [-1.539, 6.217, 4.728], [-3.076, -1.775, 4.727], [-4.614, 0.89, 4.726], [-6.149, 3.551, 4.726], [-6.151, -3.555, 5.346], [-1.537, 4.441, 5.349], [-4.614, -0.884, 5.346], [-6.152, 1.776, 5.352], [-1.539, -0.886, 5.352], [-3.077, 1.775, 5.355], [-4.61, 4.44, 5.347], [-6.15, -3.561, 7.233], [-4.604, 4.445, 7.236], [-4.62, -0.881, 7.234], [-6.152, 1.779, 7.246], [-1.54, -0.883, 7.246], [-1.536, 4.439, 7.242], [-3.079, 1.776, 7.252], [-4.612, -2.661, 7.841], [-1.529, 2.661, 7.865], [-4.62, 2.675, 7.877], [-3.083, -0.006, 7.88], [-6.157, 0.006, 7.878], [-7.69, 2.656, 7.886], [-3.067, 5.337, 7.877], [-4.61, -2.659, 9.704], [-4.619, 2.692, 9.775], [-1.514, 2.648, 9.754], [-3.1, -0.013, 9.784], [-6.172, 0.006, 9.778], [-7.686, 2.638, 9.787], [-3.06, 5.349, 9.776], [-3.073, 1.786, 10.356], [-4.62, 4.481, 10.389], [-6.109, -3.558, 10.379], [-4.647, -0.92, 10.402], [-6.126, 1.774, 10.48], [-1.552, 4.409, 10.439], [-1.556, -0.864, 10.485], [-5.99, -1.091, 12.526], [-4.236, 5.549, 12.563], [-5.426, -4.364, 12.54], [-3.193, 1.679, 12.654], [-5.691, 1.487, 12.958], [-2.245, 3.948, 12.826], [-1.584, -0.236, 13.013], [-3.978, -0.509, 13.866], [-0.942, 2.128, 14.108], [-4.678, 3.491, 14.07], [-1.659, 6.039, 13.896], [-3.93, 5.81, 15.007], [-7.087, 2.888, 14.821], [-6.234, -0.884, 15.007], [-3.254, 1.6, 14.973], [-1.62, 0.023, 15.869], [-4.754, -2.806, 15.331], [-2.444, 3.873, 15.452], [-5.489, 1.347, 15.871], [-4.67, 3.682, 16.662], [-1.684, 6.082, 16.409], [-4.0, -0.601, 16.402], [-0.815, 2.324, 16.689], [-3.873, 5.962, 17.595], [-7.028, 3.016, 17.304], [-3.22, 1.693, 17.364], [-6.188, -0.7, 17.597], [-5.404, 1.55, 18.593], [-2.406, 3.98, 17.967], [-4.713, -2.672, 17.926], [-1.544, 0.246, 18.526], [-4.601, 3.89, 19.217], [-1.62, 6.257, 18.998], [-3.926, -0.414, 18.999], [-0.738, 2.563, 19.244], [-6.079, -0.441, 20.267], [-3.143, 1.898, 19.8], [-6.965, 3.244, 19.756], [-3.798, 6.2, 20.225], [-5.347, 1.809, 21.157], [-2.319, 4.22, 20.562], [-4.604, -2.425, 20.618], [-1.461, 0.45, 21.084]]}, "structure_relaxed_in_r2scan": {"lattice_angstrom": [[-1.538, 7.991, 0.0], [-6.152, -5.327, 0.0], [0.392, -0.787, 36.021]], "species": ["Cu", "Cu", "Cu", "Cu", "Zn", "Zn", "Zn", "Zn", "Cu", "Cu", "Zn", "Zn", "Zn", "Cu", "C", "C", "C", "C", "C", "C", "C", "Si", "Si", "Si", "Si", "Si", "Si", "Si", "C", "C", "C", "C", "C", "C", "C", "Si", "Si", "Si", "Si", "Si", "Si", "Si", "C", "C", "C", "C", "C", "C", "C", "Si", "Si", "Si", "Si", "Si", "Si", "Si", "C", "C", "C", "C", "C", "C", "C", "Si", "Si", "Si", "Si", "Si", "Si", "Si", "C", "C", "C", "C", "C", "C", "C", "Si", "Si", "Si", "Si", "Si", "Si", "Si", "C", "C", "C", "C", "C", "C", "C", "Si", "Si", "Si", "Si", "Si", "Si", "Si", "C", "C", "C", "C", "C", "C", "C", "Si", "Si", "Si", "Si", "Si", "Si", "Si", "C", "C", "C", "C", "C", "C", "C", "Si", "Si", "Si", "Si", "Si", "Si", "Si", "C", "C", "C", "C", "C", "C", "C", "Si", "Si", "Si", "Si", "Si", "Si", "Si", "Zn", "Zn", "Zn", "Zn", "Cu", "Cu", "Cu", "Zn", "Zn", "Zn", "Zn", "Cu", "Cu", "Cu", "Cu", "Zn", "Zn", "Zn", "Zn", "Cu", "Cu", "Cu", "Cu", "Zn", "Zn", "Zn", "Zn", "Cu", "Cu", "Cu", "Cu", "Zn", "Zn", "Zn", "Zn", "Cu", "Cu", "Cu", "Cu", "Zn", "Zn", "Zn", "Zn"], "cartesian_positions_angstrom": [[-1.957, 7.176, -14.483], [-4.881, 4.803, -14.295], [-4.325, 0.587, -14.425], [-1.022, 3.618, -14.282], [-5.756, -3.773, -13.797], [-3.36, 2.885, -13.745], [-2.64, -0.819, -13.254], [-6.176, 0.025, -12.511], [-2.93, 5.157, -12.479], [-5.27, 2.941, -12.346], [-4.289, -2.518, -12.201], [-1.395, 2.698, -12.175], [-1.745, 7.618, -12.186], [-3.788, 0.942, -12.027], [-3.066, 5.326, -10.435], [-4.627, 2.635, -10.418], [-6.157, -0.008, -10.415], [-3.093, 0.02, -10.351], [-4.612, -2.653, -10.294], [-1.529, 2.654, -10.267], [-0.004, -0.002, -10.294], [-4.593, 4.429, -9.815], [-1.542, 4.447, -9.795], [-1.563, -0.897, -9.801], [-4.62, -0.876, -9.771], [-6.154, 1.759, -9.781], [-3.073, 1.785, -9.743], [-6.144, -3.555, -9.742], [-4.603, 4.428, -7.893], [-1.538, 4.449, -7.881], [-1.555, -0.894, -7.883], [-6.15, 1.766, -7.875], [-4.623, -0.882, -7.866], [-3.085, 1.779, -7.851], [-6.146, -3.558, -7.85], [-1.542, 0.883, -7.247], [-3.085, -1.783, -7.257], [-1.545, 6.216, -7.253], [-6.145, 3.546, -7.251], [-3.072, 3.558, -7.245], [-6.156, -1.774, -7.245], [-4.619, 0.886, -7.235], [-1.541, 0.885, -5.348], [-3.074, 3.553, -5.346], [-6.156, -1.776, -5.347], [-1.541, 6.218, -5.35], [-3.081, -1.779, -5.353], [-4.616, 0.887, -5.341], [-6.147, 3.549, -5.349], [-6.152, -3.553, -4.731], [-1.539, 4.441, -4.727], [-4.617, -0.89, -4.728], [-6.153, 1.776, -4.727], [-1.541, -0.89, -4.73], [-3.076, 1.776, -4.727], [-4.613, 4.438, -4.728], [-6.152, -3.552, -2.836], [-1.538, 4.44, -2.836], [-4.614, -0.888, -2.836], [-6.152, 1.776, -2.836], [-1.538, -0.888, -2.836], [-3.076, 1.776, -2.836], [-4.614, 4.44, -2.836], [-4.614, -2.664, -2.205], [-6.152, 0.0, -2.205], [-3.076, 0.0, -2.205], [-4.614, 2.664, -2.205], [0.0, 0.0, -2.205], [-1.538, 2.664, -2.205], [-3.076, 5.327, -2.205], [-4.614, -2.664, -0.312], [-6.152, 0.0, -0.312], [-3.076, 0.0, -0.312], [-4.614, 2.664, -0.312], [0.0, 0.0, -0.312], [-1.538, 2.664, -0.312], [-3.076, 5.327, -0.312], [-6.152, -3.552, 0.312], [-1.538, 4.44, 0.312], [-4.614, -0.888, 0.312], [-6.152, 1.776, 0.312], [-1.538, -0.888, 0.312], [-3.076, 1.776, 0.312], [-4.614, 4.44, 0.312], [-6.152, -3.552, 2.199], [-1.538, 4.44, 2.199], [-4.614, -0.888, 2.199], [-6.152, 1.776, 2.199], [-1.538, -0.888, 2.199], [-3.076, 1.776, 2.199], [-4.614, 4.44, 2.199], [-1.538, 0.888, 2.83], [-3.076, 3.552, 2.83], [-6.152, -1.776, 2.83], [-1.538, 6.215, 2.83], [-3.076, -1.776, 2.83], [-4.614, 0.888, 2.83], [-6.152, 3.552, 2.83], [-1.542, 0.886, 4.731], [-3.075, 3.549, 4.731], [-6.153, -1.779, 4.731], [-1.539, 6.215, 4.734], [-3.078, -1.776, 4.73], [-4.616, 0.89, 4.73], [-6.152, 3.551, 4.73], [-6.155, -3.558, 5.344], [-1.538, 4.437, 5.349], [-4.618, -0.885, 5.344], [-6.152, 1.776, 5.35], [-1.541, -0.889, 5.349], [-3.079, 1.774, 5.354], [-4.61, 4.438, 5.344], [-6.154, -3.567, 7.238], [-4.607, 4.442, 7.239], [-4.626, -0.885, 7.238], [-6.153, 1.777, 7.249], [-1.547, -0.89, 7.247], [-1.538, 4.434, 7.248], [-3.082, 1.773, 7.261], [-4.617, -2.667, 7.833], [-1.53, 2.654, 7.869], [-4.623, 2.674, 7.878], [-3.089, -0.012, 7.877], [-6.163, 0.006, 7.873], [-7.697, 2.645, 7.876], [-3.067, 5.33, 7.871], [-4.617, -2.669, 9.71], [-4.622, 2.692, 9.796], [-1.517, 2.638, 9.777], [-3.11, -0.018, 9.794], [-6.179, 0.009, 9.789], [-7.697, 2.628, 9.79], [-3.058, 5.34, 9.786], [-3.081, 1.776, 10.366], [-4.622, 4.483, 10.379], [-6.115, -3.575, 10.37], [-4.655, -0.925, 10.379], [-6.134, 1.778, 10.484], [-1.553, 4.401, 10.444], [-1.565, -0.872, 10.478], [-5.93, -1.078, 12.507], [-4.249, 5.603, 12.546], [-5.406, -4.379, 12.524], [-3.181, 1.709, 12.658], [-5.685, 1.493, 12.963], [-2.199, 3.99, 12.826], [-1.591, -0.225, 12.986], [-3.957, -0.451, 13.937], [-0.931, 2.129, 14.064], [-4.657, 3.536, 14.009], [-1.656, 6.085, 13.912], [-3.919, 5.809, 15.011], [-7.072, 2.947, 14.845], [-6.229, -0.862, 14.988], [-3.242, 1.689, 14.983], [-1.634, 0.033, 15.821], [-4.73, -2.761, 15.33], [-2.418, 3.921, 15.466], [-5.477, 1.357, 15.84], [-4.665, 3.686, 16.613], [-1.67, 6.114, 16.438], [-3.995, -0.572, 16.464], [-0.793, 2.323, 16.642], [-3.875, 5.947, 17.583], [-7.019, 3.038, 17.314], [-3.189, 1.716, 17.372], [-6.194, -0.724, 17.591], [-5.397, 1.537, 18.526], [-2.399, 3.997, 17.987], [-4.704, -2.67, 17.934], [-1.544, 0.22, 18.484], [-4.602, 3.875, 19.176], [-1.601, 6.261, 19.028], [-3.922, -0.393, 19.037], [-0.74, 2.544, 19.189], [-6.107, -0.509, 20.313], [-3.136, 1.928, 19.802], [-6.953, 3.259, 19.756], [-3.806, 6.134, 20.218], [-5.352, 1.73, 21.075], [-2.318, 4.197, 20.621], [-4.606, -2.448, 20.625], [-1.497, 0.394, 21.009]]}}], "notes_on_the_results": {"notes": ["the search could add or remove atoms at the chemical potentials given, as if from a reservoir, and the interface energy includes what that gained; had the two crystals been their only source, with pure elements left over, the same cells would give 2.42 J/m², or less if those elements reacted in turn"]}, "run_times": ["structure search with the learned potential PET-MAD (183 atoms): 1,279 s on 16 vCPUs (AMD EPYC).", "r²SCAN relaxation in our DFT code (183 atoms): 107 s on 16 vCPUs (AMD EPYC).", "r²SCAN single point in our DFT code (183 atoms): 610 s on 16 vCPUs (AMD EPYC)."]}